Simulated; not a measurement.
{"defect": "interstitial H", "place": "2.1 Å into the amorphous SiO₂ from interface 1, 4H-SiC(11-20) under nitrided SiO₂", "stack": "nitrided SiO₂ on 4H-SiC(11-20)", "series": ["interstitial H in a stack of nitrided SiO₂ on 4H-SiC(11-20), by its depth at interface 1, 4H-SiC(11-20) under nitrided SiO₂"], "model": "The clean cell has 251 atoms and is 10.7 × 10.1 Å in the plane. It repeats 15 Å of 4H-SiC and 12 Å of amorphous SiO₂, with no vacuum. In the plane the 4H-SiC has r²SCAN's lattice constant (a = 3.078 Å). The film is one small, fully bonded network of about 2.3 g/cm³, which stands in for the glass. Each face has seven Si–O and one C–Si bonds to the film, with six threefold N atoms in place of C. The cell is one of 48 networks that were annealed by switching bonds under a model of springs, with four H atoms on chosen sorts of site. The learned potential PET-MAD relaxed the lowest, and r²SCAN chose among eight for a low energy, a clean gap, a small field in the channel and a usual density. The cell was aged until 47 anneals and pushes with PET-MAD proposed nothing that r²SCAN put 0.01 eV lower. r²SCAN then relaxed its atoms and its period. A real interface has many local structures, and this is only one.", "method": "Plane-wave PAW DFT in our DFT code, with waves that fade out about a cutoff of 510 eV and end at 561, the one k-point (¼, ¼, ¼) and 0.01 eV of Gaussian smearing. The meta-GGA r²SCAN and the screened hybrid HSE06 each relaxed all the atoms, at a fixed lattice. The learned potential PET-MAD, which knows no charge, relaxed 82 starts near this site and proposed 30 forms. Rough neutral single points, and then the relaxed states' orbitals, suggested which charges could be stable with the Fermi level between about -1.6 and 4.7 eV on HSE06's scale below. No charge past ±4 was tried, nor past ±2 in a cell that differs from the clean one only by an O atom or an added H. r²SCAN relaxed the likeliest forms, and some that were built by rule, with the charge +1, 0 or −1. In each charge that it held, it also relaxed any new form among the lowest two that another learned potential found from those forms and 32 or more distortions. That search had two rounds, whose starts and forms are counted together, repeats included. The second had more and other distortions, and handed up to twice as many forms to r²SCAN. HSE06 relaxed the lowest of them and further starts, with the charge +1, 0 or −1. Each charge's lowest state was then solved again, in every functional, with a free spin and a search for lower electronic states. A charge counts only if it stays at the defect. Its periodic images are removed by this study's own solution of Komsa and Pasquarello's model, with a Gaussian charge and a fitted dipole between layers of calculated permittivity, lined up at the far atoms. As a check, HSE06 relaxed each state again in a cell of twice the area, without that search. A layer's band edges are calculated apart, in the same functional on a k-mesh, and lined up by the potential at its inner atoms. They are the bulk material's, and lack a thin layer's confinement, though a monolayer's are those of the lone sheet. A crystal's have r²SCAN's shift from spin–orbit coupling, which nothing else has, and a glass's lie in the tails of its bands. No energy has vibrations or temperature.", "known_errors": "Against 10 measured levels of dangling bonds at Si and SiC under SiO₂, HSE06 was 0.58 eV off on average (28% of the gap). That failed our check, as it did no better between like cases than predicting no change. On Si its +1/0 levels were on average 0.31 eV too low (28%), and its 0/−1 levels 0.13 eV too high (12%). On SiC those of a C adatom over a second-layer C, which may not be the measured centre, were 2.01 eV too high (62%). On the hollow site, which was tried afterwards, its +1/0 level was 0.43 eV too low (13%), and its 0/−1 level 0.92 eV too high (28%). Against 46 measured levels of main-group defects in bulk crystals, placed in the middle of such stacks' channels, HSE06 gave a value for 43, and was 0.13 eV off on average (7% of the gap). That missed our marks, but beat predicting no change between like cases. Against 24 measured levels of transition metals placed likewise, HSE06 was 0.18 eV off on average (13% of the gap). That passed our check. Against 9 measured levels in insulators, which are less surely assigned, HSE06 gave a value for 7, and was 0.54 eV off on average (8% of the insulator's calculated gap), mostly too low. That missed our marks, but beat predicting no change between like cases. Against 36 measured valence offsets at insulators, HSE06 was 0.73 eV off on average (36% of their size), mostly too low. That missed our marks, but beat predicting no change between like cases. HSE06's isotropic hyperfine couplings were a median of 22% from 9 measured ones. That missed our marks, but beat predicting no change between like cases. A 4×4 k-mesh moved r²SCAN's formation energies of seven defects by up to 0.03 eV (about 1%) in a stack on Si that is 12 Å wide, and a Si vacancy's by 0.18 eV (about 5%) in one of 11 Å. The search for forms had one round unless the method says two, and it can miss a lower one, above all in a glass. After one round, a harder search put some charge over 0.1 eV lower in r²SCAN in 18 of 70 random defects, by 0.55 eV on average (19% of those formation energies) and up to 1.3. After two, a third round did so in 8 of 50 others, by 0.47 eV on average (23% of those formation energies) and up to 1.0. A state with fewer than two unpaired electrons had our DFT code's light search for lower electronic states, and its standard one lowered none of 180 such states. In 139 defects, VASP's r²SCAN levels on the same structures differed by 0.02 eV on average (0.8% of the first layer's HSE06 gap).", "notes": ["In charge −1 the atoms ended in different forms in HSE06 and r²SCAN, so part of their difference is one of structure.", "In HSE06's charge 0 the defect's rebonding has left C158 short of a bond, about 5 Å away and 0.9 Å into the 4H-SiC from interface 1, 4H-SiC(11-20) under nitrided SiO₂. In charge 0 an unpaired electron is centred there. A carrier on such an atom counts as staying at the defect, but the place given and the model of the images don't follow it there. ", "The defect may have further levels in its own layer's wider gap, since a charge whose orbital lies in the bands of 4H-SiC can't be kept on it here.", "In charge +1 it lies 0.1 Å into the amorphous SiO₂ from interface 1, 4H-SiC(11-20) under nitrided SiO₂.", "At a level outside the gap of 4H-SiC, one of the two charges would in time give its carrier to those bands. It stays at the defect here, since this thin cell's gap is wider or its own atoms hold it."], "conventions": "Edges, levels and orbitals count from each functional's own valence edge of 4H-SiC, where that layer comes nearest to the defect. A formation energy has the Fermi level there, and exchanges atoms with H₂ molecules. Atoms keep their numbers in the clean stack. The near atoms' places count from the defect's centre, with z across the layers. Each is at its periodic image nearest that, so a bond may cross the cell's edge. An IAO charge is an atom's charge in our DFT code's intrinsic atomic orbitals. A distortion includes any shift of whole layers against each other, which so small a cell can exaggerate.", "band_edges_eV": {"HSE06": {"4H-SiC": {"valence": 0.0, "conduction": 3.13}, "amorphous SiO₂": {"valence": -2.54, "conduction": 4.93}}, "HISS": {"4H-SiC": {"valence": 0.0, "conduction": 3.67}, "amorphous SiO₂": {"valence": -2.93, "conduction": 5.62}}, "TASK": {"4H-SiC": {"valence": 0.0, "conduction": 2.96}, "amorphous SiO₂": {"valence": -2.38, "conduction": 6.12}}, "r²SCAN": {"4H-SiC": {"valence": 0.0, "conduction": 2.6}, "amorphous SiO₂": {"valence": -2.13, "conduction": 4.24}}, "G₀W₀ from HSE06, in the bulk crystal, on HSE06's scale, with no like correction to the defect's levels": {"known_error": "G₀W₀'s edges aren't shown to be better than the hybrids'. It has no vertex terms or vibrations, its gap of Si is 1.41 eV, or 26% over the 1.12 measured at room temperature, and a start from r²SCAN made seven crystals' gaps 6 to 15% narrower.", "4H-SiC": {"valence": -0.68, "conduction": 3.01}}}, "lowest held charges as the Fermi level rises through the gap of 4H-SiC": {"HSE06": ["+1", "−1"], "HISS": ["+1", "−1"], "TASK": ["+1", "−1"], "r²SCAN": ["+1", "−1"]}, "charge_transition_levels": [{"charges": "+1/0", "eV": {"HSE06": 3.69, "HISS": 3.89, "TASK": 3.03, "r²SCAN": 3.02}, "against 4H-SiC": {"over the conduction edge": ["HSE06", "HISS", "TASK", "r²SCAN"]}, "in_HSE06": {"both_charges_can_be_the_lowest": false, "mass_weighted_distortion_angstrom_root_u": 8.7, "note": "The two charges differ in their bonds, so the distortion and any relaxation energy include that rebonding, which may have a barrier.", "from the edges of 4H-SiC, eV": {"over_valence": 3.69, "under_conduction": -0.56}, "from the edges of amorphous SiO₂, eV": {"over_valence": 6.24, "under_conduction": 1.24}, "eV in a cell of twice the area": 3.69}}, {"charges": "+1/−1", "eV": {"HSE06": 2.7, "HISS": 3.05, "TASK": 2.28, "r²SCAN": 2.19}, "against 4H-SiC": {"in the gap": ["HSE06", "HISS", "TASK", "r²SCAN"]}, "in_HSE06": {"both_charges_can_be_the_lowest": true, "mass_weighted_distortion_angstrom_root_u": 7.1, "note": "The two charges differ in their bonds, so the distortion and any relaxation energy include that rebonding, which may have a barrier.", "from the edges of 4H-SiC, eV": {"over_valence": 2.7, "under_conduction": 0.44}, "from the edges of amorphous SiO₂, eV": {"over_valence": 5.24, "under_conduction": 2.23}, "eV in a cell of twice the area": 2.7}}, {"charges": "0/−1", "eV": {"HSE06": 1.71, "HISS": 2.21, "TASK": 1.53, "r²SCAN": 1.35}, "against 4H-SiC": {"in the gap": ["HSE06", "HISS", "TASK", "r²SCAN"]}, "in_HSE06": {"both_charges_can_be_the_lowest": false, "mass_weighted_distortion_angstrom_root_u": 9.2, "note": "The two charges differ in their bonds, so the distortion and any relaxation energy include that rebonding, which may have a barrier.", "from the edges of 4H-SiC, eV": {"over_valence": 1.71, "under_conduction": 1.43}, "from the edges of amorphous SiO₂, eV": {"over_valence": 4.25, "under_conduction": 3.22}, "at the fixed atoms of charge 0": {"vertical_level_eV": 2.35}, "at the fixed atoms of charge −1": {"vertical_level_eV": -0.18, "relaxation_energy_eV": 1.89}, "eV in a cell of twice the area": 1.72}}], "U = E(q+1) + E(q−1) − 2E(q), in eV, by q": {"0": {"HSE06": -1.99, "HISS": -1.67, "TASK": -1.5, "r²SCAN": -1.67}}, "charge_states": [{"charge": "+1", "formation_energy_eV": {"HSE06": -1.54, "HISS": -1.87, "r²SCAN": -1.06}, "in_HSE06": {"net_spin_moment_mu_B": 0, "atoms": [{"atom": "H252", "bonds_angstrom": {"N150": 1.032}, "iao_charge": 0.32}], "new_bonds_angstrom": {"N150–H252": 1.03}, "largest_move_of_a_host_atom_angstrom": {"within 5 Å": 0.11, "beyond": 0.06}, "included_correction_for_periodic_images_eV": 0.09, "near_atoms_angstrom": {"O241": [-0.52, -1.1, 2.06], "O214": [-0.05, -1.96, -1.54], "O246": [-1.97, -0.02, -1.53], "Si174": [-1.66, -1.62, -1.34], "O247": [1.0, 2.28, 1.01], "O205": [2.44, 0.18, 1.16], "O234": [-1.55, 2.03, 1.29], "Si186": [-0.41, 2.84, 0.46], "O194": [-2.09, -2.06, 0.14], "Si165": [1.79, 1.35, 2.08], "O230": [-0.5, 2.77, -1.19], "N146": [1.07, -0.02, -3.05], "Si185": [-1.75, -2.11, 1.73], "O221": [0.84, 0.74, 3.24], "Si145": [0.85, -1.72, -2.88], "O222": [3.22, 0.12, -1.39], "H252": [3.01, -2.18, -2.02], "N150": [2.57, -2.5, -2.9]}}, "change of HSE06's formation energy in a cell of twice the area, eV": 0.0, "higher_forms_without_the_electronic_search": {"r²SCAN": [{"eV_higher": 0.06, "net_spin_moment_mu_B": 0, "new_bonds_angstrom": {"N146–H252": 1.03}}, {"eV_higher": 1.24, "net_spin_moment_mu_B": 0, "new_bonds_angstrom": {"O205–H252": 0.98}}, {"eV_higher": 1.38, "net_spin_moment_mu_B": 0, "new_bonds_angstrom": {"O251–H252": 0.99}}, {"eV_higher": 2.39, "net_spin_moment_mu_B": 0, "new_bonds_angstrom": {"Si169–O194": 1.9, "O251–H252": 0.98}, "broken_bonds_angstrom": {"Si169–O251": 2.99}}, {"eV_higher": 3.4, "net_spin_moment_mu_B": 0, "new_bonds_angstrom": {"Si174–H252": 1.46}, "broken_bonds_angstrom": {"C158–Si174": 3.45}}]}}, {"charge": "0", "formation_energy_eV": {"HSE06": 2.15, "HISS": 2.02, "r²SCAN": 1.96}, "in_HSE06": {"net_spin_moment_mu_B": 1, "atoms": [{"atom": "H252", "bonds_angstrom": {"Si174": 1.457}, "iao_charge": -0.18}, {"atom": "C158", "bonds_angstrom": {"Si151": 1.846, "Si139": 1.846, "Si157": 1.853}, "bond_angles_degrees": [110.9, 115.4, 119.5], "iao_charge": -0.86, "iao_charge_in_the_clean_stack": -1.12}, {"atom": "Si174", "bonds_angstrom": {"H252": 1.457, "O246": 1.627, "O194": 1.632, "O214": 1.643}, "bond_angles_degrees": [105.6, 106.5, 106.9, 107.9, 112.3, 117.7], "iao_charge": 1.56, "iao_charge_in_the_clean_stack": 1.66}], "new_bonds_angstrom": {"Si174–H252": 1.46}, "broken_bonds_angstrom": {"C158–Si174": 3.36}, "largest_move_of_a_host_atom_angstrom": {"within 5 Å": 1.23, "beyond": 0.28}, "hirshfeld_spins": {"C158": 0.61}, "hyperfine_couplings_MHz": [{"atom": "C158", "isotope": "C-13", "isotropic": 97.6, "principal_values": [31.2, 31.4, 230.1]}, {"atom": "Si151", "isotope": "Si-29", "isotropic": 38.0, "principal_values": [35.2, 38.3, 40.4]}, {"atom": "Si157", "isotope": "Si-29", "isotropic": 35.1, "principal_values": [33.2, 35.0, 37.2]}, {"atom": "Si139", "isotope": "Si-29", "isotropic": 33.3, "principal_values": [32.4, 32.7, 34.9]}], "localised_orbitals": [{"eV": 2.3, "spin": "down", "filling": 0.0, "share_on_the_near_atoms": 0.75, "largest_shares": {"C158": 0.56}}], "included_correction_for_periodic_images_eV": 0.0, "near_atoms_angstrom": {"H252": [0.0, 0.0, 0.0], "Si174": [-0.89, -0.9, -0.72], "O246": [-1.92, 0.03, -1.57], "O214": [0.04, -1.97, -1.56], "O194": [-1.82, -1.78, 0.28], "O241": [-0.36, -1.18, 2.31], "O247": [1.01, 2.31, 1.03], "O205": [2.49, 0.23, 1.24], "O234": [-1.54, 2.05, 1.28], "Si186": [-0.4, 2.85, 0.44], "O230": [-0.49, 2.77, -1.19], "Si165": [1.82, 1.41, 2.11], "Si185": [-1.63, -2.07, 1.86], "N146": [1.07, -0.04, -3.06], "O222": [3.18, 0.19, -1.35], "O221": [0.89, 0.84, 3.31], "Si145": [0.95, -1.78, -2.9], "C158": [-2.74, -2.58, -2.96], "Si139": [-1.75, -1.87, -4.34], "Si151": [-4.39, -1.76, -2.84], "Si157": [-2.62, -4.42, -2.77]}}, "change of HSE06's formation energy in a cell of twice the area, eV": 0.0, "higher_forms_without_the_electronic_search": {"r²SCAN": [{"eV_higher": 0.36, "net_spin_moment_mu_B": 1}, {"eV_higher": 0.6, "net_spin_moment_mu_B": 1, "new_bonds_angstrom": {"Si145–H252": 1.44}, "broken_bonds_angstrom": {"C130–Si145": 3.02}}, {"eV_higher": 1.11, "net_spin_moment_mu_B": 1, "new_bonds_angstrom": {"Si169–O194": 1.64, "O251–H252": 0.98}, "broken_bonds_angstrom": {"Si169–O251": 2.99, "Si174–O194": 2.63}}]}}, {"charge": "−1", "formation_energy_eV": {"HSE06": 3.86, "HISS": 4.24, "r²SCAN": 3.31}, "in_HSE06": {"net_spin_moment_mu_B": 0, "atoms": [{"atom": "H252", "bonds_angstrom": {"Si186": 1.496}, "iao_charge": -0.24}], "new_bonds_angstrom": {"Si186–H252": 1.5}, "largest_move_of_a_host_atom_angstrom": {"within 5 Å": 0.55, "beyond": 0.27}, "localised_orbitals": [{"eV": 0.21, "spin": "both", "filling": 1.0, "share_on_the_near_atoms": 0.9, "largest_shares": {"H252": 0.45, "O247": 0.14, "O230": 0.13, "O234": 0.07}}], "included_correction_for_periodic_images_eV": 0.15, "near_atoms_angstrom": {"H252": [0.05, 1.12, 0.01], "O241": [-0.48, -1.27, 2.1], "O214": [-0.04, -1.96, -1.58], "O246": [-1.98, 0.0, -1.57], "Si186": [-0.28, 2.51, 0.47], "O205": [2.37, 0.23, 1.08], "Si174": [-1.63, -1.6, -1.37], "O234": [-1.54, 1.97, 1.47], "O194": [-2.07, -2.02, 0.11], "Si165": [1.86, 1.33, 2.16], "O247": [1.13, 2.56, 1.46], "O230": [-0.46, 2.89, -1.25], "N146": [1.07, -0.02, -3.08], "Si185": [-1.75, -2.19, 1.69], "O221": [0.92, 0.6, 3.28], "Si145": [0.93, -1.75, -2.89], "O222": [3.25, 0.18, -1.41]}}, "change of HSE06's formation energy in a cell of twice the area, eV": 0.01, "higher_forms_without_the_electronic_search": {"r²SCAN": [{"eV_higher": 0.36, "net_spin_moment_mu_B": 0, "new_bonds_angstrom": {"Si145–H252": 1.47}}, {"eV_higher": 0.47, "net_spin_moment_mu_B": 0, "new_bonds_angstrom": {"Si153–H252": 1.51}, "broken_bonds_angstrom": {"C132–Si153": 2.3}}, {"eV_higher": 0.75, "net_spin_moment_mu_B": 0, "new_bonds_angstrom": {"Si171–H252": 1.54}}, {"eV_higher": 0.81, "net_spin_moment_mu_B": 0, "new_bonds_angstrom": {"Si171–H252": 1.53}}, {"eV_higher": 0.96, "net_spin_moment_mu_B": 0, "new_bonds_angstrom": {"Si165–H252": 1.51}}]}}], "agreement_of_the_functionals": {"formation_energies_of_one_sign": "3 of 3"}, "run_times": ["r²SCAN relaxation in our DFT code, 12 runs (251 to 252 atoms): 35 to 511 s each on 16 vCPUs (AMD EPYC, AMD EPYC 9755, Intel Xeon).", "search of the defect's forms with the learned potential PET-MAD, 2 runs (252 atoms): 453 to 587 s each on 16 vCPUs (AMD EPYC).", "r²SCAN single point with a search for lower states in our DFT code (251 atoms): 76 s on 16 vCPUs (AMD EPYC).", "r²SCAN rough single points on the proposed forms in our DFT code, 5 runs (252 atoms): 78 to 130 s each on 16 vCPUs (AMD EPYC, AMD EPYC 9755, Intel Xeon, Intel Xeon Platinum 8488C).", "r²SCAN relaxation in our DFT code, 16 runs (251 to 252 atoms): 10 to 26 s each on one H100.", "relaxations with a learned potential, and not DFT, 6 runs (252 atoms): 6 to 14 s each on one shared H100.", "r²SCAN single point with a search for lower states in our DFT code, 4 runs (252 atoms): 11 to 14 s each on one H100.", "HSE06 relaxation in our DFT code (251 atoms): 246 s on 16 vCPUs (AMD EPYC).", "HSE06 single point with a search for lower states in our DFT code (251 atoms): 25 s on one H200.", "HSE06 relaxation in our DFT code, 7 runs (252 to 503 atoms): 13 to 46 s each on one H100.", "HSE06 single point with a search for lower states in our DFT code, 5 runs (252 atoms): 27 to 42 s each on one H100.", "HISS single point with a search for lower states in our DFT code, 3 runs (252 atoms): 41 s each on one H100.", "HISS single point with a search for lower states in our DFT code (251 atoms): 45 s on one H200.", "TASK single point with a search for lower states in our DFT code, 3 runs (252 atoms): 12 to 17 s each on one H100.", "TASK single point with a search for lower states in our DFT code (251 atoms): 71 s on 16 vCPUs (AMD EPYC).", "HSE06 relaxation in our DFT code (502 atoms): 31 s on one H200."]}